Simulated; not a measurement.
{"material": "amorphous SiO₂/largely crystalline HfO₂ with an oxide layer of 75% Lu and 25% Zr", "family": "dipole layers between amorphous silica and largely crystalline hafnia", "design": {"dopant": "Lu", "codopant": "Zr", "share": 25}, "added_cations_1e14_per_cm2": {"Lu": 5.44, "Zr": 1.81}, "method": "Learned potentials made this structure. NEP89 quenched the two films, and PET-MAD relaxed them, and then, with every mass set to 25 u, melted the middle of the stack at 5000 K, held it at 3200 K for 4.5 ps, cooled it to 1400 K in 9 ps and then to 100 K, and relaxed it. r²SCAN at 500 eV (PAW, Γ point, dipole correction) then relaxed it for up to 12 steps, towards 0.12 eV/Å. Atoms tagged 0 stayed where the potentials put them, and those tagged 2 moved as one body. The undoped stacks' and crystalline oxides' values were calculated beforehand in the DFT code, with the same PAW files. A threshold shift is the vacuum step of a blank, which is the same stack with a layer of HfO₂, less this stack's.", "check_against_measurements": "This method missed its check: for six elements, differences between mean shifts were 0.32 V off, where 0.25 was allowed and predicting no change gives 0.44. That supports a large change's direction, and not its size. The other quantities are unchecked. No measured shift was compared for Lu. No measured shift was compared for Zr.", "limits": "There is no silicon channel, gate metal or fixed charge, and the layer was put at the interface by hand. The potentials have no explicit long-range electrostatics. PET-MAD's energies favour large dipoles more than r²SCAN's do, so it probably exaggerates differences between layers. The slab's free faces can set its gap. The melt's height is fixed by an assumed volume for each oxide, which the added thickness mostly repeats.", "note": "This is one small glass. Its step scatters from glass to glass by 0.6 to 1.2 V, depending on the layer, so only the mean of many is a prediction. A state's shares are as the DFT code divides it among the atoms, and another division would give other shares.", "zero_of_the_shifts": "The blank only adds HfO₂ to HfO₂, which should shift nothing, yet its vacuum step lies 0.26 ± 0.05 V from that of the stack with no layer, for an unknown cause. So the zero of these shifts is unsure by about that much, and those from the blank were mostly more negative than the measured ones. This layer's mean shift is negative from the blank and positive from the stack with no layer, so the calculation doesn't show which way it moves a threshold.", "threshold_shift_of_all_cells_V": {"mean": -0.255, "standard_error": 0.071, "cells": 127, "mean_from_the_stack_with_no_layer": 0.009}, "r2SCAN": {"vacuum_step_hafnia_less_silica_eV": -1.485, "slab_gap_eV": 4.173, "highest_filled_state_shares": {"O": 0.94, "Si": 0.0, "Hf": 0.06, "Lu": 0.0, "Zr": 0.0}, "lowest_empty_state_shares": {"O": 0.41, "Si": 0.01, "Hf": 0.55, "Lu": 0.01, "Zr": 0.02}, "threshold_shift_V": 0.116, "largest_force_left_eV_per_angstrom": 0.074, "dopants": {"Lu": {"effective_coordination_number": 5.1, "oxygen_bond_angstrom": 2.215, "share_of_its_oxygens_on_Si": 0.67, "share_of_its_oxygens_on_Hf": 0.44}, "Zr": {"effective_coordination_number": 5.53, "oxygen_bond_angstrom": 2.108, "share_of_its_oxygens_on_Si": 0.45, "share_of_its_oxygens_on_Hf": 0.55}}, "Si_O_Si_bridges": 38, "oxygens_on_one_Si": 20, "O_O_bonds": 0}, "structure_from_the_learned_potentials": {"cell_angstrom": [10.5, 10.5, 29.0], "elements": "O O Si O O O O Si Si O O Si O O O Si O O Si Si Si O O Si O O O Si O O Si Si O O O O O Si Si O O O Si Si O O Si O O Si O O O O O O O O O Si O Si Si O O O O Si Si O O Si Hf O O O Hf Hf O O O Hf O Hf O Hf Hf O O Hf Hf O O O O Hf O O O O Hf Hf O Hf Hf O O O O O O O O O Hf Hf Hf Hf O O O O O Hf O O Hf O O O O Hf O O O Hf Hf O O O Hf O O O O O Lu O O O O Lu O O O Zr O O Lu Lu O Lu O Lu Zr", "tags": "100010111010110001101101111100110011101101010001000101011110010100001000112212121111212222222122211212122112112211121222122111111112122211221221111111111111111111111", "positions_angstrom": [[0.724, 3.117, 11.843], [0.514, 7.755, 7.957], [7.578, 5.099, 5.996], [5.448, 2.96, 7.35], [10.299, 8.276, 11.206], [6.96, 9.418, 5.778], [7.897, 7.261, 11.37], [7.363, 2.45, 11.226], [2.964, 0.35, 9.551], [1.35, 4.02, 5.411], [1.037, 6.11, 12.293], [0.034, 3.964, 6.396], [1.66, 1.132, 10.248], [3.371, 8.996, 16.484], [3.249, 5.728, 5.642], [6.077, 6.374, 8.249], [7.47, 6.648, 5.422], [9.568, 6.533, 9.419], [1.733, 1.779, 11.729], [3.808, 7.034, 6.406], [5.308, 4.712, 10.562], [6.366, 3.511, 10.544], [5.039, 7.69, 5.577], [4.022, 7.553, 16.848], [1.366, 0.621, 12.818], [8.352, 9.121, 9.56], [3.59, 9.725, 13.477], [2.102, 4.053, 15.476], [6.71, 7.757, 7.682], [0.316, 5.029, 7.587], [8.01, 0.173, 9.136], [2.013, 9.863, 13.679], [4.504, 6.445, 7.78], [2.979, 3.756, 7.482], [9.403, 1.823, 13.345], [3.946, 10.396, 10.73], [8.701, 3.337, 11.392], [4.164, 3.02, 8.307], [9.032, 7.801, 10.286], [0.138, 8.36, 16.417], [4.05, 3.232, 5.159], [1.744, 5.846, 9.578], [5.555, 2.891, 5.743], [0.318, 7.496, 12.546], [9.461, 0.794, 8.59], [3.743, 1.508, 8.715], [9.966, 0.881, 7.06], [7.607, 1.097, 10.381], [0.534, 10.145, 6.748], [2.902, 4.169, 5.891], [2.411, 9.718, 8.487], [5.96, 6.01, 9.822], [6.595, 4.036, 5.231], [4.538, 5.127, 11.957], [0.008, 2.388, 6.783], [9.4, 7.454, 13.489], [7.191, 5.851, 13.662], [1.393, 3.908, 16.995], [3.158, 2.476, 12.043], [0.559, 6.25, 8.598], [9.084, 4.483, 5.83], [7.813, 7.193, 12.978], [1.488, 8.949, 7.401], [4.133, 4.016, 9.643], [8.576, 0.774, 6.25], [6.12, 1.372, 5.568], [6.996, 5.216, 7.531], [7.029, 0.372, 6.504], [9.735, 3.228, 12.621], [2.605, 8.134, 6.515], [6.599, 0.377, 8.129], [6.583, 7.89, 6.058], [1.452, 9.752, 17.18], [0.401, 9.467, 18.951], [6.574, 5.52, 23.833], [1.655, 0.272, 22.027], [4.439, 3.907, 19.803], [2.766, 9.018, 22.309], [6.198, 3.479, 18.753], [9.432, 3.77, 21.829], [6.616, 1.908, 12.541], [1.779, 2.35, 18.289], [5.493, 0.624, 14.427], [7.9, 2.367, 18.106], [4.131, 2.022, 23.798], [3.946, 0.22, 19.716], [0.179, 0.268, 23.414], [4.185, 0.272, 21.833], [9.38, 2.021, 23.789], [2.769, 2.021, 22.318], [8.016, 5.519, 22.305], [9.378, 5.524, 23.785], [6.575, 9.014, 23.834], [5.723, 10.485, 19.086], [1.322, 2.02, 23.841], [5.43, 0.266, 23.418], [4.182, 3.768, 21.834], [8.001, 7.424, 18.198], [3.159, 8.928, 20.128], [6.901, 3.767, 22.026], [3.86, 7.05, 19.618], [5.429, 7.266, 23.412], [5.16, 7.809, 18.068], [5.43, 3.768, 23.419], [8.017, 2.018, 22.311], [8.2, 5.714, 20.142], [2.97, 5.344, 20.169], [1.652, 3.77, 22.028], [3.77, 3.847, 15.32], [6.012, 5.22, 16.682], [9.429, 7.268, 21.822], [6.902, 0.268, 22.024], [8.376, 4.295, 17.579], [1.521, 10.36, 15.149], [8.309, 4.557, 15.318], [0.177, 3.769, 23.417], [7.058, 5.605, 18.429], [2.766, 5.521, 22.312], [1.321, 5.522, 23.835], [9.433, 0.273, 21.826], [6.491, 3.598, 14.832], [4.18, 7.267, 21.828], [6.574, 2.016, 23.838], [7.112, 9.326, 18.311], [3.228, 2.118, 20.176], [0.431, 1.96, 19.618], [9.701, 0.395, 19.753], [8.195, 1.896, 20.057], [1.414, 2.843, 14.645], [6.478, 1.786, 16.793], [2.825, 0.578, 18.107], [0.177, 7.269, 23.409], [8.304, 9.127, 20.127], [1.648, 7.27, 22.017], [4.132, 9.017, 23.784], [8.016, 9.018, 22.304], [5.268, 3.367, 16.677], [3.709, 3.336, 18.018], [6.9, 7.268, 22.016], [1.323, 9.016, 23.834], [9.418, 7.282, 19.72], [9.381, 9.02, 23.779], [4.13, 5.522, 23.789], [1.806, 5.572, 15.108], [8.486, 0.308, 18.05], [7.072, 8.408, 13.766], [5.266, 9.152, 14.848], [9.078, 6.3, 15.887], [0.333, 6.418, 18.849], [0.61, 1.142, 17.067], [4.6, 7.044, 15.404], [0.631, 6.221, 16.8], [8.939, 2.568, 15.888], [9.526, 4.359, 13.738], [1.263, 8.49, 13.373], [0.046, 1.417, 15.056], [5.421, 5.738, 19.688], [7.011, 9.081, 16.313], [2.281, 4.835, 11.281], [7.379, 1.474, 14.606], [9.091, 10.355, 14.988], [4.633, 0.956, 12.447], [2.924, 6.745, 17.742], [5.154, 5.284, 14.192], [8.801, 8.457, 15.458]]}, "structure_after_r2SCAN": {"cell_angstrom": [10.5, 10.5, 29.0], "elements": "O O Si O O O O Si Si O O Si O O O Si O O Si Si Si O O Si O O O Si O O Si Si O O O O O Si Si O O O Si Si O O Si O O Si O O O O O O O O O Si O Si Si O O O O Si Si O O Si Hf O O O Hf Hf O O O Hf O Hf O Hf Hf O O Hf Hf O O O O Hf O O O O Hf Hf O Hf Hf O O O O O O O O O Hf Hf Hf Hf O O O O O Hf O O Hf O O O O Hf O O O Hf Hf O O O Hf O O O O O Lu O O O O Lu O O O Zr O O Lu Lu O Lu O Lu Zr", "tags": "100010111010110001101101111100110011101101010001000101011110010100001000112212121111212222222122211212122112112211121222122111111112122211221221111111111111111111111", "positions_angstrom": [[0.932, 3.058, 11.865], [0.514, 7.755, 7.957], [7.578, 5.099, 5.996], [5.448, 2.96, 7.35], [10.378, 8.262, 11.152], [6.96, 9.418, 5.778], [7.983, 7.231, 11.36], [7.494, 2.453, 11.191], [3.022, 0.31, 9.543], [1.35, 4.02, 5.411], [1.102, 6.056, 12.224], [0.034, 3.964, 6.396], [1.744, 1.07, 10.286], [3.678, 8.85, 16.444], [3.249, 5.728, 5.642], [6.077, 6.374, 8.249], [7.47, 6.648, 5.422], [9.581, 6.506, 9.407], [1.924, 1.708, 11.758], [3.808, 7.034, 6.406], [5.412, 4.69, 10.552], [6.53, 3.55, 10.511], [5.039, 7.69, 5.577], [4.329, 7.402, 16.813], [1.565, 0.538, 12.84], [8.379, 9.104, 9.547], [3.814, 9.608, 13.438], [2.421, 3.895, 15.421], [6.71, 7.757, 7.682], [0.316, 5.029, 7.587], [8.02, 0.15, 9.121], [2.237, 9.752, 13.636], [4.504, 6.445, 7.78], [2.979, 3.756, 7.482], [9.63, 1.714, 13.31], [4.049, 10.314, 10.662], [8.896, 3.236, 11.347], [4.164, 3.02, 8.307], [9.082, 7.793, 10.265], [0.458, 8.225, 16.374], [4.05, 3.232, 5.159], [1.771, 5.844, 9.548], [5.555, 2.891, 5.743], [0.439, 7.468, 12.464], [9.461, 0.794, 8.59], [3.743, 1.508, 8.715], [9.966, 0.881, 7.06], [7.611, 1.068, 10.367], [0.534, 10.145, 6.748], [2.902, 4.169, 5.891], [2.411, 9.718, 8.487], [5.985, 6.024, 9.822], [6.595, 4.036, 5.231], [4.666, 5.066, 11.96], [0.008, 2.388, 6.783], [9.562, 7.396, 13.446], [7.388, 5.767, 13.627], [1.745, 3.776, 16.95], [3.38, 2.337, 12.029], [0.559, 6.25, 8.598], [9.084, 4.483, 5.83], [7.962, 7.129, 12.964], [1.488, 8.949, 7.401], [4.218, 3.996, 9.647], [8.576, 0.774, 6.25], [6.12, 1.372, 5.568], [6.996, 5.216, 7.531], [7.029, 0.372, 6.504], [9.915, 3.132, 12.596], [2.605, 8.134, 6.515], [6.599, 0.377, 8.129], [6.583, 7.89, 6.058], [1.775, 9.624, 17.136], [0.73, 9.269, 18.918], [7.014, 5.389, 23.792], [2.095, 0.141, 21.986], [4.83, 3.776, 19.759], [3.206, 8.888, 22.268], [6.581, 3.354, 18.705], [9.872, 3.639, 21.788], [6.774, 1.938, 12.525], [2.149, 2.21, 18.251], [5.771, 0.495, 14.356], [8.261, 2.219, 18.038], [4.572, 1.891, 23.757], [4.312, 0.085, 19.676], [0.62, 0.137, 23.374], [4.625, 0.141, 21.792], [9.821, 1.89, 23.748], [3.209, 1.89, 22.277], [8.456, 5.388, 22.265], [9.819, 5.393, 23.744], [7.016, 8.884, 23.793], [6.084, 10.353, 19.051], [1.763, 1.889, 23.8], [5.871, 0.135, 23.377], [4.623, 3.638, 21.793], [8.372, 7.309, 18.171], [3.547, 8.794, 20.101], [7.342, 3.636, 21.986], [4.239, 6.916, 19.571], [5.869, 7.136, 23.371], [5.472, 7.683, 18.012], [5.87, 3.637, 23.378], [8.458, 1.888, 22.27], [8.617, 5.606, 20.109], [3.373, 5.209, 20.132], [2.092, 3.639, 21.987], [4.084, 3.685, 15.308], [6.488, 5.085, 16.618], [9.87, 7.137, 21.781], [7.342, 0.137, 21.983], [8.787, 4.147, 17.57], [1.797, 10.217, 15.127], [8.55, 4.448, 15.352], [0.617, 3.638, 23.376], [7.483, 5.47, 18.423], [3.206, 5.39, 22.271], [1.762, 5.391, 23.794], [9.874, 0.142, 21.786], [6.765, 3.458, 14.786], [4.62, 7.136, 21.787], [7.015, 1.885, 23.797], [7.479, 9.207, 18.282], [3.644, 1.985, 20.14], [0.876, 1.769, 19.627], [10.08, 0.26, 19.713], [8.61, 1.762, 19.995], [1.705, 2.698, 14.604], [6.803, 1.658, 16.744], [3.167, 0.427, 18.075], [0.617, 7.138, 23.368], [8.679, 9.014, 20.103], [2.089, 7.139, 21.976], [4.572, 8.886, 23.743], [8.456, 8.887, 22.263], [5.628, 3.258, 16.641], [4.073, 3.211, 17.99], [7.34, 7.138, 21.975], [1.764, 8.885, 23.793], [9.835, 7.19, 19.668], [9.821, 8.889, 23.738], [4.57, 5.391, 23.748], [2.14, 5.409, 15.012], [8.854, 0.162, 17.998], [7.248, 8.342, 13.749], [5.513, 9.054, 14.857], [9.388, 6.182, 15.848], [0.68, 6.25, 18.775], [0.94, 1.019, 17.045], [4.895, 6.886, 15.377], [0.976, 6.084, 16.728], [9.223, 2.43, 15.864], [9.701, 4.25, 13.718], [1.448, 8.418, 13.267], [0.31, 1.291, 15.032], [5.808, 5.614, 19.618], [7.326, 8.968, 16.298], [2.378, 4.817, 11.231], [7.642, 1.373, 14.53], [9.4, 10.22, 14.942], [4.859, 0.809, 12.375], [3.239, 6.594, 17.703], [5.385, 5.143, 14.134], [9.108, 8.328, 15.44]]}, "run_times": ["melt and quench of 2 cells with the learned potential PET-MAD, 64 runs (165 atoms): 2,137 to 4,841 s each on 4 vCPUs (AMD EPYC, Intel Xeon).", "r²SCAN relaxation, 127 runs (165 atoms): 140 to 736 s each on 16 vCPUs (AMD EPYC, Intel Xeon).", "HSE06 single point, 4 runs (165 atoms): 404 to 910 s each on 16 vCPUs (AMD EPYC, Intel Xeon)."]}